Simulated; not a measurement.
{"formula": "Rb2KFeF6", "space_group": "Fm-3m", "property": "infrared spectrum", "method": {"name": "r²SCAN+U (U = 2.5 eV on Fe), from the harmonic vibrations at Γ and the Born charges, with those charges from Berry phases, and with the electronic permittivity in HSE06", "program": "dft", "known_error": "In our tests of r²SCAN on 200 measured infrared and Raman lines of 41 crystals, half of the frequencies were within 1.6% and nine in ten within 7%, soft ones worst, but no intensity was compared with a measurement; none of those tests was on a magnet."}, "notes": ["In our tests HSE06's electronic permittivity was 5% below the measured one in MnO, and 7 to 25% below PBEsol+U's in four oxides.", "By symmetry, the optical modes are A1g + Eg + 2T2g, seen in Raman spectra alone; 4T1u, seen in infrared spectra alone; and T1g + T2u, seen in neither.", "Only a few kinds of bond are examined in naming a mode's motion, so it may also stretch others.", "The lines are at their harmonic, transverse frequencies, and a negative one is imaginary. Stability away from Γ wasn't calculated. Intensities are areas, averaged over directions and for a mole of the formula as it's written. A relative one has the largest as 100, and is null where symmetry forbids the line. Only the main shares of the kinetic energy are given.", "The remaining notes are on the crystal's structure and ground state.", "In our tests on five chlorides and bromides, the gap in r²SCAN with a U was up to 1.5 eV too narrow. We have tested no fluoride, whose gap may be several eV too narrow.", "r²SCAN+U can choose the wrong magnetic order, or give one to a crystal that really has none."], "caution": "Some of these results are doubtful; see the notes after them.", "structure": {"cell": {"a": 8.872}, "sites": [["Rb", "8c", 0.25, 0.25, 0.25], ["K", "4a", 0, 0, 0], ["Fe", "4b", 0.5, 0.5, 0.5], ["F", "24e", 0.2814, 0, 0]], "relaxed_in": "r²SCAN+U (U = 2.5 eV on Fe)", "starting_structure": "a measured one from the Crystallography Open Database"}, "values": {"infrared_active_lines": 4, "strongest_line_cm-1": null, "as_calculated_for_the_unstable_structure": {"strongest_line_cm-1": 478, "its_intensity_km_per_mol": 1324, "total_intensity_km_per_mol": 2051, "highest_polar_longitudinal_frequency_cm-1": 546, "lines": [{"frequency_cm-1": -56, "symmetry": "T1g", "relative_intensity": null, "raman_active": false, "kinetic_energy": "F 100%", "motion": "turns FeF₆ groups"}, {"frequency_cm-1": 61, "symmetry": "T2g", "relative_intensity": null, "raman_active": true, "kinetic_energy": "Rb 99%"}, {"frequency_cm-1": 64, "symmetry": "T1u", "relative_intensity": 21, "raman_active": false, "kinetic_energy": "Rb 54%, F 32%"}, {"frequency_cm-1": 129, "symmetry": "T2u", "relative_intensity": null, "raman_active": false, "kinetic_energy": "F 100%", "motion": "bends FeF₆ groups"}, {"frequency_cm-1": 177, "symmetry": "T1u", "relative_intensity": 26, "raman_active": false, "kinetic_energy": "K 69%, F 30%"}, {"frequency_cm-1": 234, "symmetry": "T2g", "relative_intensity": null, "raman_active": true, "kinetic_energy": "F 99%", "motion": "bends FeF₆ groups"}, {"frequency_cm-1": 273, "symmetry": "T1u", "relative_intensity": 8, "raman_active": false, "kinetic_energy": "Fe 45%, F 39%, K 16%", "motion": "bends FeF₆ groups"}, {"frequency_cm-1": 398, "symmetry": "Eg", "relative_intensity": null, "raman_active": true, "kinetic_energy": "F 100%", "motion": "stretches Fe–F antisymmetrically"}, {"frequency_cm-1": 478, "symmetry": "T1u", "relative_intensity": 100, "raman_active": false, "kinetic_energy": "F 69%, Fe 30%", "motion": "stretches Fe–F antisymmetrically"}, {"frequency_cm-1": 539, "symmetry": "A1g", "relative_intensity": null, "raman_active": true, "kinetic_energy": "F 100%", "motion": "stretches Fe–F symmetrically"}]}}, "ground_state": {"method": "r²SCAN+U", "program": "dft", "energy_above_hull_meV_per_atom": 0, "magnetic_order": "ferromagnetic", "kind_of_order_is_decided_in_this_method": false}, "notes_on_the_results": {"notes": ["No line or strength counts as a value, since the structure is unstable.", "The Born charges, as means over directions and each element's atoms, are 1.22 for Rb, 1.26 for K, 3.10 for Fe and −1.13 for F. A line's dipole needn't follow from the mean Born charges, since their principal values run from −1.68 to −0.86 for F. A flat surface's strongest phonon polariton, at which the permittivity is −1, lies at 524 cm⁻¹.", "An imaginary frequency means that in r²SCAN+U the crystal would distort along that vibration. Moving the atoms along the vibration at 56i cm⁻¹ would lower the space group to I4/m, R-3 or C2/m, or further, depending on how its components are combined.", "The remaining notes are on the crystal's structure and ground state.", "The magnetic order is undecided, since the lowest states are too close to rank with confidence.", "The gap depends on the order: in r²SCAN+U and on the same k-points, another state, with opposed spins and no net moment, has a gap that is 0.12 eV wider."]}, "run_times": {"this_property": ["r²SCAN+U finite-difference Γ-point phonons with their ground state (10 atoms, 4×4×4 k-mesh, spin-polarised): 58 s on 16 vCPUs (Intel Xeon).", "r²SCAN+U single point with Berry-phase polarisation, 7 runs (10 atoms, 4×4×4 k-mesh, spin-polarised): 5 to 17 s each on 4 vCPUs, summing to 83 s.", "HSE06 single point (10 atoms, 16 k-points, spin-polarised): 7 s on 16 vCPUs (Intel Xeon).", "HSE06 DFPT permittivity and Born charges with their ground state (10 atoms, 16 k-points, further k-points of its own for the field's response, spin-polarised): 64 s on 16 vCPUs (Intel Xeon).", "Together these used 40 vCPU-minutes."]}}